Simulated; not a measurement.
{"material": "amorphous SiO₂/largely crystalline HfO₂ with an oxide layer of 75% Zr and 25% Sr", "family": "dipole layers between amorphous silica and largely crystalline hafnia", "design": {"dopant": "Sr", "codopant": "Zr", "share": 75}, "added_cations_1e14_per_cm2": {"Sr": 1.81, "Zr": 5.44}, "method": "Learned potentials made this structure. NEP89 quenched the two films, and PET-MAD relaxed them, and then, with every mass set to 25 u, melted the middle of the stack at 5000 K, held it at 3200 K for 4.5 ps, cooled it to 1400 K in 9 ps and then to 100 K, and relaxed it. r²SCAN at 500 eV (PAW, Γ point, dipole correction) then relaxed it for up to 12 steps, towards 0.12 eV/Å. Atoms tagged 0 stayed where the potentials put them, and those tagged 2 moved as one body. The undoped stacks' and crystalline oxides' values were calculated beforehand in the DFT code, with the same PAW files. A threshold shift is the vacuum step of a blank, which is the same stack with a layer of HfO₂, less this stack's.", "check_against_measurements": "This method missed its check: for six elements, differences between mean shifts were 0.32 V off, where 0.25 was allowed and predicting no change gives 0.44. That supports a large change's direction, and not its size. The other quantities are unchecked. Measured with Sr alone, in other stacks: the most negative of five caps of unknown dose (Kirsch et al., Applied Physics Letters, 2008), whose shifts were 0.25 to 0.6 V in size (Sivasubramani et al., VLSI Symposium 2007). No measured shift was compared for Zr.", "limits": "There is no silicon channel, gate metal or fixed charge, and the layer was put at the interface by hand. The potentials have no explicit long-range electrostatics. PET-MAD's energies favour large dipoles more than r²SCAN's do, so it probably exaggerates differences between layers. The slab's free faces can set its gap. The melt's height is fixed by an assumed volume for each oxide, which the added thickness mostly repeats.", "note": "This is one small glass. Its step scatters from glass to glass by 0.6 to 1.2 V, depending on the layer, so only the mean of many is a prediction. A state's shares are as the DFT code divides it among the atoms, and another division would give other shares.", "zero_of_the_shifts": "The blank only adds HfO₂ to HfO₂, which should shift nothing, yet its vacuum step lies 0.26 ± 0.05 V from that of the stack with no layer, for an unknown cause. So the zero of these shifts is unsure by about that much, and those from the blank were mostly more negative than the measured ones.", "threshold_shift_of_all_cells_V": {"mean": -0.429, "standard_error": 0.064, "cells": 127, "mean_from_the_stack_with_no_layer": -0.161}, "r2SCAN": {"vacuum_step_hafnia_less_silica_eV": -1.509, "slab_gap_eV": 4.293, "highest_filled_state_shares": {"O": 0.94, "Si": 0.0, "Hf": 0.01, "Zr": 0.04, "Sr": 0.0}, "lowest_empty_state_shares": {"O": 0.39, "Si": 0.0, "Hf": 0.57, "Zr": 0.03, "Sr": 0.0}, "threshold_shift_V": -0.397, "largest_force_left_eV_per_angstrom": 0.101, "dopants": {"Sr": {"effective_coordination_number": 4.4, "oxygen_bond_angstrom": 2.474, "share_of_its_oxygens_on_Si": 0.44, "share_of_its_oxygens_on_Hf": 0.67}, "Zr": {"effective_coordination_number": 4.71, "oxygen_bond_angstrom": 2.039, "share_of_its_oxygens_on_Si": 0.39, "share_of_its_oxygens_on_Hf": 0.43}}, "Si_O_Si_bridges": 43, "oxygens_on_one_Si": 10, "O_O_bonds": 0}, "structure_from_the_learned_potentials": {"cell_angstrom": [10.5, 10.5, 29.0], "elements": "O O O O O Si O Si O O O O Si O Si O Si O Si O O O O Si O Si Si Si O Si O O O Si O Si Si O Si Si O O Si O O Si O Si O O O O O O O Si Si O O O O Si O O O O O O Si O O Si O Hf O O O O Hf Hf O O Hf O O Hf O O Hf O Hf O O O O O Hf O Hf O O O O O O O Hf O O O Hf Hf Hf O O Hf O Hf Hf O O O Hf Hf Hf O O O O O O Hf Hf Hf O O Hf O O O O O O Hf O Zr O Zr O O O O Sr Zr O Zr O O Zr O O O O O Sr Zr", "tags": "0001011101010110011000000001011011100000001011011100110001011111101111011222212112112211212122221211222212212112211212122211112221121112111112121111111111111111111111", "positions_angstrom": [[1.98, 3.914, 7.79], [7.871, 2.614, 7.908], [5.545, 5.747, 6.412], [4.409, 7.474, 9.495], [4.013, 0.08, 5.832], [7.278, 1.057, 15.778], [3.521, 4.813, 10.285], [7.193, 2.541, 13.14], [9.98, 6.447, 5.03], [5.578, 2.669, 13.159], [4.756, 4.007, 8.18], [4.894, 0.386, 12.003], [0.583, 4.335, 8.52], [6.197, 9.21, 10.315], [3.426, 8.065, 10.647], [0.914, 9.46, 8.77], [7.845, 2.907, 6.293], [1.312, 2.955, 13.874], [2.032, 0.009, 9.353], [8.814, 4.104, 5.772], [8.344, 1.584, 5.458], [6.611, 7.559, 8.089], [1.002, 4.284, 5.376], [5.262, 9.753, 6.448], [1.362, 9.98, 6.256], [8.335, 0.04, 5.98], [10.143, 5.045, 5.871], [8.823, 0.671, 11.535], [5.351, 8.254, 5.825], [2.577, 3.862, 13.456], [9.928, 1.465, 12.409], [2.798, 0.661, 8.084], [7.446, 1.247, 12.208], [5.57, 9.386, 11.836], [7.64, 2.281, 14.669], [9.176, 7.733, 5.669], [5.084, 4.227, 6.61], [10.095, 8.07, 6.965], [2.203, 3.553, 6.202], [0.196, 9.522, 7.321], [6.27, 3.27, 6.042], [4.989, 9.603, 8.035], [4.717, 1.987, 11.964], [9.394, 0.018, 7.235], [8.763, 1.234, 10.008], [4.868, 4.088, 9.798], [2.123, 1.965, 5.897], [2.159, 5.435, 10.858], [9.045, 9.586, 11.67], [6.113, 4.899, 10.479], [6.756, 10.362, 6.319], [8.835, 9.25, 5.051], [2.208, 7.057, 10.908], [8.127, 6.309, 11.535], [10.26, 2.956, 8.692], [2.582, 0.539, 6.484], [6.294, 7.138, 6.542], [2.989, 9.533, 10.191], [7.734, 7.048, 5.861], [8.688, 1.141, 16.583], [8.452, 3.935, 10.144], [7.592, 4.828, 11.179], [1.971, 4.86, 12.339], [10.383, 7.655, 13.638], [1.542, 1.162, 10.361], [10.331, 5.324, 7.473], [4.959, 2.586, 10.477], [0.899, 5.023, 9.938], [8.79, 2.643, 9.226], [3.255, 2.587, 12.468], [3.7, 4.014, 5.794], [5.607, 8.464, 9.001], [7.07, 2.488, 18.473], [1.791, 7.376, 22.442], [5.289, 0.693, 23.97], [0.041, 1.007, 22.143], [5.288, 3.5, 23.908], [5.274, 2.374, 20.324], [8.792, 2.126, 22.437], [5.342, 1.126, 18.555], [2.72, 6.978, 13.797], [1.789, 0.694, 23.965], [3.507, 3.55, 19.766], [0.637, 8.96, 15.791], [5.292, 8.754, 23.916], [5.292, 7.377, 22.446], [1.717, 4.744, 19.398], [9.037, 10.068, 19.758], [3.542, 10.042, 23.541], [9.422, 5.534, 16.683], [0.043, 10.044, 23.539], [5.432, 6.89, 16.162], [3.54, 1.008, 22.15], [8.791, 5.941, 23.967], [5.286, 5.94, 23.969], [7.045, 8.785, 21.964], [10.033, 7.214, 15.699], [0.041, 6.26, 22.148], [8.674, 1.208, 18.616], [3.525, 7.731, 18.291], [1.789, 5.94, 23.963], [3.54, 6.26, 22.147], [1.787, 3.501, 23.902], [7.04, 6.261, 22.154], [5.873, 1.464, 16.458], [3.534, 3.53, 21.952], [0.038, 4.79, 23.532], [3.843, 10.333, 18.12], [0.04, 8.781, 21.961], [3.689, 5.38, 17.544], [0.097, 3.494, 19.853], [3.537, 4.79, 23.534], [5.29, 2.126, 22.44], [8.782, 2.366, 20.371], [6.807, 7.733, 18.234], [7.042, 10.043, 23.546], [0.068, 7.141, 18.55], [1.79, 2.125, 22.434], [7.026, 9.039, 19.827], [1.794, 8.752, 23.911], [8.79, 3.502, 23.906], [0.036, 3.531, 21.949], [1.949, 6.432, 18.386], [5.218, 6.411, 18.508], [0.033, 8.685, 19.865], [3.167, 8.761, 15.57], [7.039, 3.534, 21.954], [7.041, 1.011, 22.156], [8.792, 8.753, 23.919], [8.951, 4.819, 19.658], [1.469, 9.732, 18.935], [7.039, 4.791, 23.538], [7.0, 3.877, 19.843], [3.569, 9.09, 19.79], [8.644, 7.583, 20.236], [8.796, 0.694, 23.967], [8.598, 6.355, 18.329], [1.833, 2.399, 20.353], [4.012, 2.645, 18.118], [5.241, 7.653, 20.243], [10.313, 2.389, 18.272], [3.55, 8.784, 21.96], [1.89, 7.612, 20.327], [8.792, 7.38, 22.447], [1.725, 1.159, 16.156], [1.376, 1.448, 12.327], [1.944, 10.25, 12.945], [6.993, 8.272, 16.061], [7.697, 3.971, 12.588], [6.685, 8.849, 12.842], [7.018, 10.387, 18.298], [5.295, 10.178, 20.144], [10.445, 2.745, 15.882], [8.484, 7.917, 12.684], [3.489, 4.516, 14.598], [2.135, 10.051, 16.92], [4.311, 8.347, 11.977], [7.077, 10.055, 15.233], [1.72, 8.637, 14.027], [6.86, 5.182, 18.166], [1.531, 6.468, 16.37], [5.092, 4.915, 19.919], [8.094, 7.329, 14.66], [8.791, 8.121, 16.975], [5.145, 3.693, 16.224], [3.451, 6.648, 15.56]]}, "structure_after_r2SCAN": {"cell_angstrom": [10.5, 10.5, 29.0], "elements": "O O O O O Si O Si O O O O Si O Si O Si O Si O O O O Si O Si Si Si O Si O O O Si O Si Si O Si Si O O Si O O Si O Si O O O O O O O Si Si O O O O Si O O O O O O Si O O Si O Hf O O O O Hf Hf O O Hf O O Hf O O Hf O Hf O O O O O Hf O Hf O O O O O O O Hf O O O Hf Hf Hf O O Hf O Hf Hf O O O Hf Hf Hf O O O O O O Hf Hf Hf O O Hf O O O O O O Hf O Zr O Zr O O O O Sr Zr O Zr O O Zr O O O O O Sr Zr", "tags": "0001011101010110011000000001011011100000001011011100110001011111101111011222212112112211212122221211222212212112211212122211112221121112111112121111111111111111111111", "positions_angstrom": [[1.98, 3.914, 7.79], [7.871, 2.614, 7.908], [5.545, 5.747, 6.412], [4.359, 7.437, 9.443], [4.013, 0.08, 5.832], [7.02, 0.807, 15.738], [3.46, 4.767, 10.296], [7.049, 2.378, 13.085], [9.98, 6.447, 5.03], [5.442, 2.589, 13.083], [4.756, 4.007, 8.18], [4.743, 0.292, 12.01], [0.583, 4.335, 8.52], [6.126, 9.164, 10.327], [3.38, 8.008, 10.615], [0.914, 9.46, 8.77], [7.845, 2.907, 6.293], [1.12, 2.836, 13.865], [2.036, -0.008, 9.355], [8.814, 4.104, 5.772], [8.344, 1.584, 5.458], [6.611, 7.559, 8.089], [1.002, 4.284, 5.376], [5.262, 9.753, 6.448], [1.362, 9.98, 6.256], [8.335, 0.04, 5.98], [10.143, 5.045, 5.871], [8.705, 0.555, 11.473], [5.351, 8.254, 5.825], [2.388, 3.73, 13.435], [9.768, 1.326, 12.424], [2.798, 0.661, 8.084], [7.293, 1.143, 12.07], [5.469, 9.317, 11.836], [7.43, 1.994, 14.607], [9.176, 7.733, 5.669], [5.084, 4.227, 6.61], [10.095, 8.07, 6.965], [2.203, 3.553, 6.202], [0.196, 9.522, 7.321], [6.27, 3.27, 6.042], [4.989, 9.603, 8.035], [4.545, 1.887, 11.928], [9.394, 0.018, 7.235], [8.769, 1.154, 9.959], [4.778, 3.998, 9.8], [2.123, 1.965, 5.897], [2.098, 5.384, 10.868], [8.907, 9.466, 11.619], [6.041, 4.722, 10.527], [6.756, 10.362, 6.319], [8.835, 9.25, 5.051], [2.171, 7.001, 10.911], [8.004, 6.175, 11.554], [10.26, 2.956, 8.692], [2.582, 0.539, 6.484], [6.294, 7.138, 6.542], [2.976, 9.492, 10.179], [7.734, 7.048, 5.861], [8.412, 0.895, 16.567], [8.427, 3.827, 10.194], [7.518, 4.676, 11.217], [1.832, 4.74, 12.31], [10.186, 7.46, 13.617], [1.507, 1.108, 10.386], [10.331, 5.324, 7.473], [4.758, 2.473, 10.432], [0.839, 5.043, 9.925], [8.797, 2.592, 9.221], [3.093, 2.456, 12.49], [3.7, 4.014, 5.794], [5.569, 8.437, 8.99], [6.802, 2.192, 18.464], [1.51, 7.079, 22.421], [5.008, 0.396, 23.949], [-0.24, 0.71, 22.123], [5.007, 3.203, 23.887], [4.991, 2.067, 20.3], [8.511, 1.829, 22.416], [5.062, 0.837, 18.525], [2.545, 6.831, 13.766], [1.508, 0.397, 23.944], [3.223, 3.246, 19.744], [0.354, 8.736, 15.783], [5.011, 8.456, 23.895], [5.011, 7.08, 22.426], [1.449, 4.435, 19.33], [8.759, 9.756, 19.716], [3.261, 9.745, 23.521], [9.161, 5.265, 16.632], [-0.238, 9.747, 23.519], [5.188, 6.657, 16.138], [3.259, 0.711, 22.129], [8.51, 5.644, 23.946], [5.005, 5.643, 23.949], [6.764, 8.488, 21.944], [9.787, 6.982, 15.669], [-0.24, 5.963, 22.127], [8.403, 0.918, 18.591], [3.266, 7.453, 18.27], [1.508, 5.643, 23.942], [3.259, 5.964, 22.126], [1.506, 3.204, 23.882], [6.759, 5.964, 22.134], [5.619, 1.227, 16.418], [3.253, 3.233, 21.932], [-0.243, 4.492, 23.511], [3.528, 10.077, 18.13], [-0.241, 8.484, 21.941], [3.425, 5.123, 17.501], [-0.173, 3.198, 19.826], [3.256, 4.493, 23.513], [5.008, 1.829, 22.42], [8.513, 2.059, 20.349], [6.546, 7.438, 18.215], [6.761, 9.746, 23.525], [-0.203, 6.799, 18.56], [1.508, 1.828, 22.413], [6.757, 8.742, 19.802], [1.513, 8.454, 23.89], [8.508, 3.205, 23.885], [-0.245, 3.234, 21.928], [1.687, 6.15, 18.356], [4.95, 6.123, 18.496], [-0.253, 8.364, 19.848], [2.886, 8.562, 15.596], [6.758, 3.238, 21.934], [6.76, 0.714, 22.135], [8.511, 8.456, 23.898], [8.676, 4.516, 19.63], [1.152, 9.432, 18.912], [6.758, 4.494, 23.518], [6.724, 3.576, 19.822], [3.294, 8.798, 19.771], [8.362, 7.279, 20.216], [8.514, 0.397, 23.946], [8.335, 6.042, 18.29], [1.553, 2.101, 20.331], [3.752, 2.375, 18.092], [4.965, 7.356, 20.224], [10.03, 2.113, 18.242], [3.268, 8.487, 21.939], [1.622, 7.316, 20.3], [8.511, 7.083, 22.426], [1.421, 0.936, 16.124], [1.219, 1.301, 12.35], [1.739, 10.08, 12.954], [6.761, 8.02, 16.061], [7.626, 3.812, 12.622], [6.577, 8.789, 12.848], [6.739, 10.094, 18.267], [5.028, 9.876, 20.113], [10.154, 2.536, 15.841], [8.331, 7.801, 12.663], [3.288, 4.373, 14.59], [1.821, 9.831, 16.92], [4.247, 8.242, 11.958], [6.817, 9.798, 15.23], [1.495, 8.452, 14.019], [6.586, 4.881, 18.152], [1.275, 6.255, 16.343], [4.807, 4.618, 19.89], [7.878, 7.147, 14.631], [8.558, 7.838, 16.99], [4.882, 3.46, 16.21], [3.211, 6.455, 15.549]]}, "run_times": ["melt and quench of 2 cells with the learned potential PET-MAD, 64 runs (166 atoms): 2,000 to 5,212 s each on 4 vCPUs (AMD EPYC, Intel Xeon).", "r²SCAN relaxation, 128 runs (166 atoms): 101 to 847 s each on 16 vCPUs (AMD EPYC, Intel Xeon).", "HSE06 single point, 4 runs (166 atoms): 490 to 643 s each on 16 vCPUs (AMD EPYC)."]}